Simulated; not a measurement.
{"formula": "Ba6RhPtAg", "space_group": "P-31c", "property": "electric field gradients and quadrupole couplings", "method": {"name": "r²SCAN", "program": "dft", "known_error": "These runs use's own PAW data, which differ from the ground state's."}, "notes": ["The gradients are for atoms at rest. Vzz is the tensor's principal value of largest size. A coupling is the size of eQVzz/h, for the isotope's tabulated quadrupole moment Q (Stone, IAEA, INDC(NDS)-0833, 2021).", "Spin–orbit coupling is left out, which can move the gradients at and beside Pt. In our tests it moved some heavy elements' by next to nothing, and Bi's in Bi₂Se₃ by over half.", "We haven't compared a gradient at Pt with measurement, so the known error doesn't cover it."], "caution": "Some of these results are doubtful; see the notes after them.", "values": {"sites": {"Ba": {"Vzz_1e21_V_per_m2": -5.81, "asymmetry": 0.91, "isotope": "137Ba", "quadrupole_coupling_size_MHz": 33.2, "highest_NQR_line_MHz": 18.8}, "Rh": {"Vzz_1e21_V_per_m2": -0.66, "asymmetry": 0.0}, "Pt": {"Vzz_1e21_V_per_m2": -4.01, "asymmetry": 0.0, "Vzz_axis": "along c"}, "Ag": {"Vzz_1e21_V_per_m2": -0.71, "asymmetry": 0.0}}}, "structure": {"cell": {"a": 7.879, "c": 15.285}, "sites": [["Ba", "12i", 0.007, 0.3527, 0.1363], ["Rh", "2c", "1/3", "2/3", 0.25], ["Pt", "2d", "2/3", "1/3", 0.25], ["Ag", "2b", 0, 0, 0]], "relaxed_in": "r²SCAN", "starting_structure": "a calculated one from the Alexandria database"}, "ground_state": {"method": "r²SCAN", "program": "dft", "energy_above_hull_meV_per_atom": 20, "magnetic_order": "none"}, "notes_on_the_results": {"notes": ["By Löwdin's projections in the DFT code, Pt's d orbitals hold 9.21 electrons, and dxy + dx²−y² − (dxz + dyz)/2 − dz² is −0.01, with z along the axis of Vzz. These counts move charge from anions to cations, so they compare only between sites with like neighbours, and to about 0.03 electron. A positive imbalance makes Vzz more positive, but uneven p orbitals, which aren't counted, often outweigh it.", "The gradient at Pt is what is left of large parts that cancel.", "At Ba, Rh and Ag, a coarser mesh of k-points may change the gradient by up to a quarter, or by 0.04 × 10²¹ V/m² where it is small.", "Where the asymmetry is near 1, Vzz's sign and axis say little."]}, "run_times": {"this_property": ["r²SCAN single point with electric field gradients (18 atoms, 320 k-points): 4.8 min on 4 vCPUs (Intel Xeon).", "r²SCAN single point with electric field gradients on a coarser k-mesh as a check (18 atoms, 150 k-points): 1.8 min on 4 vCPUs (Intel Xeon).", "r²SCAN single point (18 atoms, 150 k-points): 30 s on 16 vCPUs (AMD EPYC).", "Together these used 35 vCPU-minutes."]}}